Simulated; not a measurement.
{"formula": "Zr2Al5Si", "space_group": "Pbam", "property": "optical response and colour of a metal", "method": {"name": "r²SCAN", "program": "dft", "known_error": "In our tests on 21 metals, its reflectance near 633 nm missed the measured one by 4 percentage points in the median, but by 19 to 28 in copper, TiN and AuAl₂, and in an earlier test by 38 in VN."}, "notes": ["The spectrum is that of independent particles, without local fields or spin–orbit coupling. The free electrons' damping isn't calculated, but taken as 0.1 eV. The transitions between bands are smeared by 0.1 eV, and their lifetimes, which would smooth peaks and dips, are left out.", "A reflectance is a flat surface's at normal incidence, and the colour is that of its mirror reflection in daylight. They and ε are means over polarisations. The film is free-standing and has that mean ε, and the sunlight is AM1.5G. The sphere is far smaller than the wavelength, and a value for a range is a mean over photon energy.", "The lowest plasmon is taken as the first energy at which ε₁ rises through zero with an ε₂ under 2, or under 5 if that zero is sharp. The strongest peak of energy loss can lie far higher. Over 8 eV ε₁ often grazes zero, so the plasmon can be many eV wide, and another zero could have counted. Its energy hasn't been tested against measurement."], "values": {"unscreened_plasma_energy_of_free_electrons_eV": 5.46, "least_unscreened_plasma_energy_over_polarisations_eV": 5.35, "polarisation_of_plasmon_and_onset": "none, as they are those of the mean ε", "lowest_plasmon_eV": 16.68, "interband_onset_eV": null, "reflectance_percent": {"450 nm": 49, "550 nm": 51, "633 nm": 63, "650 nm": 65}, "permittivity_at_633_nm": {"ε1": -8.4, "ε2": 14}, "interband_ε2": {"0.5 eV": 122, "0.75 eV": 73, "1 eV": 40, "1.25 eV": 25, "1.5 eV": 18, "2 eV": 13, "3 eV": 16, "5 eV": 13}, "plasmonic_quality_−ε1/ε2_at_633_nm": 0.61, "colour_CIELAB": {"L*": 78, "a*": 6, "b*": 4, "C*": 7}, "sunlight_absorbed_by_an_opaque_piece_percent": 31, "daylight_through_a_10_nm_film_percent": 31, "width_of_hyperbolic_range_eV": 0.0, "absorption_of_a_small_sphere_in_water_um2_per_um3": {"400 to 700 nm": 17, "700 to 1350 nm": 3.6}, "mean_interband_ε2_from_800_to_2500_nm": 49}, "structure": {"cell": {"a": 5.8, "b": 11.584, "c": 3.997}, "sites": [["Zr", "4g", 0.2302, 0.3803, 0], ["Al", "2b", 0, 0, 0.5], ["Al", "4g", 0.2337, 0.1286, 0], ["Al", "4h", 0.0147, 0.7506, 0.5], ["Si", "2d", 0, 0.5, 0.5]], "relaxed_in": "r²SCAN", "starting_structure": "a calculated one from the Alexandria database"}, "ground_state": {"method": "r²SCAN", "program": "dft", "energy_above_hull_meV_per_atom": 93, "magnetic_order": "none"}, "notes_on_the_results": {"notes": ["The free electrons' plasma energy is 5.46 eV (5.3 along a, 5.5 along b and 5.5 along c). The mean ε₁ first rises through zero at 2.76 eV, but with an ε₂ of 15 that is too damped to count as a plasmon. The lowest zero that is sharp, or has little loss, is the plasmon at 16.68 eV.", "Up to 8 eV, the mean ε₂ of the transitions between bands has a local peak of 16 at 3.2 eV. It is already over 1 at 0.3 eV, the lowest energy that is looked at, so no onset is given. A clear window, in which it stays under 1 just above the plasmon, is looked for only where the plasmon lies under 5 eV.", "At 633 nm, depending on the polarisation, it reflects 62% along a, 62% along b and 64% along c, a contrast of 2 points.", "The absorption of a small sphere of it in water has no strong, clear peak between 0.5 and 5 eV, but rises to 41 μm² per μm³ by 5 eV. The sphere's plasmon needs ε₁ near −3.5 and a small ε₂.", "From 2.91 eV to 3.09 eV, ε₁ is negative for one polarisation and positive for another, and that is the widest of several such stretches. But to count as hyperbolic it has to be larger in size than ε₂ in both, and no such range is 0.05 eV wide. Within that stretch it comes nearest at 3.03 eV, where ε is −0.33 + 16i along a, 0.38 + 17i along b and −0.11 + 15i along c."]}, "run_times": {"this_property": ["r²SCAN single point with independent-particle optics (16 atoms, 216 k-points, 144 bands, k·p interpolation between the k-points): 1.8 min on 4 vCPUs (AMD EPYC)."]}}